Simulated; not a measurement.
{"formula": "Cu2MnCr3S8", "space_group": "Pmna", "property": "relaxed structure and formation energy", "method": {"name": "r²SCAN", "program": "dft", "known_error": "On magnetic metals in our tests, it missed measured formation enthalpies by 0.08 eV per atom and volumes by 2% on average. Its competing phases and elements may have used one too. Put on one zero, their energies agreed within 0.13 meV per atom in nine of ten, but about one magnetic run in fifty ended in another state."}, "notes": ["A learned potential took the relaxation's first steps, and DFT finished it. No distortion of lower symmetry was looked for, except any that an order of spins or orbitals brings, so the crystal may be unstable against one.", "The hull is built from a list of measured and predicted phases of these elements, in the same method. Most of those were relaxed by a learned potential and then loosely by DFT, which in a few left the potential's cell as it was.", "In our tests the cohesive energies of 22 transition metals missed by 0.4 eV per atom on average, and a compound carries its elements' errors in proportion.", "The states at the Fermi level are averaged over about 0.1 eV.", "A label such as Cr1 counts that element's sites, in the structure's order.", "Our list of phases has no other structure of this formula, so none was compared.", "Without a U, r²SCAN can turn an insulating sulfide or selenide with moments into a metal, as r²SCAN did GaV₄S₈ in our tests, though most such metals had no gap in HSE06 either.", "r²SCAN can give a metal moments that are too large, or that the real one lacks, and can choose the wrong order."], "values": {"formation_energy_eV_per_atom": -0.882, "energy_above_hull_meV_per_atom": 0, "cohesive_energy_eV_per_atom": 4.1, "band_gap_eV": 0.0, "states_at_fermi_level_per_eV_per_atom": 0.33, "unenhanced_sommerfeld_coefficient_mJ_per_K2_per_mol_of_atoms": 0.79, "density_g_per_cm3": 4.14, "volume_Å3_per_atom": 17.01, "magnetic_order": "ferromagnetic", "kind_of_order_is_decided_in_this_method": true, "net_moment_μB_per_formula_unit": 11.07, "dimensions_of_bonding": 3, "is_polar": false, "nearest_neighbours_Å": {"Cu–S": 2.25, "Mn–S": 2.36, "Cr–S": 2.39}, "neighbours": {"Cu": "4 S (1 at 2.25 and 3 at 2.26 Å) [CuS₄ tetrahedron]", "Mn": "6 S (2 at 2.36 and 4 at 2.38 Å) [MnS₆ octahedron, angles 87 to 93°]", "Cr1 and Cr2": "6 S at 2.39 to 2.40 Å [CrS₆ octahedron, angles 86 to 94°]", "S1 and S3": "1 Cu at 2.25 to 2.26 Å, 1 Mn at 2.36 to 2.38 Å and 2 Cr at 2.39 to 2.40 Å", "S2": "1 Cu at 2.26 Å and 3 Cr (2 at 2.39 and 1 at 2.40 Å)"}, "shortest_distances_of_other_pairs_Å": {"Cr–Cr": 3.48, "Mn–Cr": 3.48}, "lowest_mixture_of_other_formulas": [{"formula": "CuCr2S4", "space_group": "Fd-3m", "share_of_atoms": 0.5, "formation_energy_eV_per_atom": -0.89, "structure_is_from": "the Materials Project"}, {"formula": "CuMnCrS4", "space_group": "Imma", "share_of_atoms": 0.5, "formation_energy_eV_per_atom": -0.863, "structure_is_from": "Alexandria"}], "energy_above_that_mixture_meV_per_atom": -5}, "structure": {"cell": {"a": 6.95, "b": 6.964, "c": 9.841}, "sites": [["Cu", "4h", 0, 0.2489, 0.3733], ["Mn", "2a", 0, 0, 0], ["Cr", "2d", 0, 0.5, 0], ["Cr", "4g", 0.25, 0.7504, 0.25], ["S", "4h", 0, 0.014, 0.7601], ["S", "4h", 0, 0.484, 0.7569], ["S", "8i", 0.2347, 0.2477, 0.993]], "relaxed_in": "r²SCAN", "before_relaxation": {"source": "a guess, made by putting other elements into another crystal's structure, and relaxing or resizing it with learned potentials", "space_group": "Pmna", "cell": {"a": 6.978, "b": 6.933, "c": 9.826}, "sites": [["Cu", "4h", 0, 0.2516, 0.3751], ["Mn", "2a", 0, 0, 0], ["Cr", "2d", 0, 0.5, 0], ["Cr", "4g", 0.25, 0.7522, 0.25], ["S", "4h", 0, 0.0116, 0.7595], ["S", "4h", 0, 0.4825, 0.7564], ["S", "8i", 0.2346, 0.2475, 0.9935]]}}, "notes_on_the_results": {"notes": ["Through its 4 S, Cu shares corners with 3 Mn and 9 Cr. Through its 6 S, Mn shares edges with 6 Cr, and corners with 6 Cu. Through its 6 S, each Cr shares edges with 2 Mn and 4 Cr, and corners with 6 Cu.", "The formation energy is relative to fcc Cu, antiferromagnetic δ-Mn (lower in r²SCAN than its usual form), antiferromagnetic bcc Cr and orthorhombic S₈.", "The relaxed crystal is itself among the listed phases, one built by analogy with a form of Cu₂Cr₃TaS₈."]}, "run_times": {"relaxation_and_ground_state": ["The learned potential PET-OMat, first guess at the structure, which DFT may not use (28 atoms): 10 s on 4 vCPUs (AMD EPYC).", "r²SCAN single point (28 atoms, 24 k-points, spin-polarised): 42 s on 4 vCPUs (AMD EPYC).", "r²SCAN single point, 23 runs (spin-polarised): from 21 s (28 atoms, 96 k-points, light settings) to 2.5 min (56 atoms, 96 k-points) on 16 vCPUs (AMD EPYC), summing to 20 min.", "r²SCAN relaxation, 3 runs (spin-polarised, 5 steps): from 53 s (28 atoms, 96 k-points) to 2.4 min (56 atoms, 54 k-points) on 16 vCPUs (AMD EPYC), summing to 5.3 min.", "r²SCAN single point with band energies, 2 runs (28 atoms, 192 k-points, spin-polarised): 43 s (bands at 4 k-points) and 91 s (bands at 114 k-points) on 16 vCPUs (AMD EPYC).", "Together these used 7.5 vCPU-hours."]}}